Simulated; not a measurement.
{"formula": "Fe3Al2Si3", "space_group": "P-1", "property": "vacancy", "of": {"defect": "Si vacancy", "site": ["Si", "2i", 0.2752, 0.0411, 0.5322], "charge": 0}, "method": {"name": "r²SCAN supercell, relaxed in a fixed cell", "program": "dft", "known_error": "In 25 pure metals the vacancy's energy was 0.3 eV from the measured one on average and up to 1.1 eV off, and five vacancies other than O's in compounds with a gap were 0.2 to 1.1 eV too low; no alloy or metallic compound was checked, and of magnetic compounds only two oxides, whose O vacancies were 0.3 and 0.9 eV too high."}, "notes": ["It is in a supercell of 96 atoms that repeats every 10.1 Å.", "In the compound the chemical potential of Si is at most its element's, and wherever it is lower, the vacancy costs less by as much.", "This functional tends to spread holes that may really be localised, with a distortion and a deep level, and no starting structure was made to localise one.", "Only the neutral defect was calculated, though in a crystal with a gap a charged one may cost less.", "An element's sites are numbered in the order in which the structure lists them.", "The remaining notes are on the crystal's structure and ground state.", "In an intermetallic compound, boride, carbide or silicide of a transition metal, the gap in r²SCAN can be too wide as well as too narrow."], "values": {"formation_energy_with_its_atom_put_in_its_element_eV": 1.65, "the_same_with_no_atom_moved_eV": 2.68, "element_as": "Si (space group Fd-3m)", "change_of_net_moment_muB": 1.9}, "structure": {"cell": {"a": 4.561, "b": 6.27, "c": 7.392, "alpha": 101.85, "beta": 106.78, "gamma": 100.58}, "sites": [["Fe", "2i", 0.0393, 0.2914, 0.4143], ["Fe", "2i", 0.1345, 0.3181, 0.0569], ["Fe", "2i", 0.3645, 0.028, 0.2328], ["Al", "2i", 0.0503, 0.6443, 0.272], ["Al", "2i", 0.4135, 0.6749, 0.0512], ["Si", "2i", 0.1802, 0.9771, 0.8876], ["Si", "2i", 0.2752, 0.0411, 0.5322], ["Si", "2i", 0.4582, 0.587, 0.6521]], "relaxed_in": "r²SCAN", "starting_structure": "a measured one from the Crystallography Open Database"}, "ground_state": {"method": "r²SCAN", "program": "dft", "energy_above_hull_meV_per_atom": 0, "magnetic_order": "none"}, "notes_on_the_results": {"notes": ["Of the sites that DFT relaxed, the cheapest is Si2.", "Relaxing moves the nearest atoms: 4 Fe by 0.03 to 0.15 Å outwards; 2 Si by 0.18 to 0.33 Å inwards; 1 Al by 0.21 Å inwards.", "Some of its spins oppose each other, with up to 1.6 μB on one atom. The crystal's gap in r²SCAN is 0.41 eV, and the vacancy leaves 3.0 holes in the valence band or near it. Its filled levels lie in the valence band or near it, so any electrons that it frees lie that low, which doesn't rule out a deep donor. Electrons or holes crowd the band of so small a cell, and an estimate of that, 0.35 eV, has been taken off the energy. Even so, the vacancy's energy can lie 0.5 eV from a lone one's.", "A learned potential (PET-OMat) gave DFT its first guess, and found no other low minimum by pushing the atoms around this vacancy. From the undistorted crystal, DFT reached the same energy. Further sites were relaxed only with that potential, which puts Si1 and Si3 higher, though it can misrank them."]}, "run_times": {"this_property": ["The learned potential PET-OMat, relaxations of a supercell with a vacancy (95 atoms, 3 defect positions): 45 s on 16 vCPUs (AMD EPYC).", "r²SCAN relaxation in a fixed cell, 5 runs (12 k-points): from 8.3 min (96 atoms, 5 steps) to 1.8 h (95 atoms, spin-polarised, 6 steps) on 16 vCPUs, summing to 3.3 h.", "r²SCAN single point, with its SCF unconverged, 3 runs (95 atoms, 12 k-points, spin-polarised): 19 to 39 min each on 16 vCPUs, summing to 82 min.", "r²SCAN single point, 3 runs (95 atoms, 12 k-points, spin-polarised): 18 to 27 min each on 32 vCPUs (AMD EPYC), summing to 72 min.", "r²SCAN single point (16 atoms, 72 k-points): 21 s on 4 vCPUs (Intel Xeon).", "r²SCAN single point, 2 runs: 31 s (16 atoms, 288 k-points) and 87 min (95 atoms, 48 k-points, spin-polarised) on 16 vCPUs (AMD EPYC).", "Together these used 137 vCPU-hours.", "Its runs, timed or not, include those on the perfect crystal, but not any shared ones behind its element's energy."]}}